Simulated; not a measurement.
{"formula": "Ba2MnS3", "space_group": "Cmcm", "property": "orbital make-up of the electronic states", "method": {"name": "r²SCAN+rVV10, with Löwdin's projections of the states", "program": "our DFT code", "known_error": "In our tests on 61 crystals, our DFT code and VASP agreed within 0.05 eV on a centre and 1 point on a share nine times in ten, but another choice of orbitals often changes a share by 10 to 60% of itself, and typically moves a centre by 0.1 eV, or by 0.3 for an early metal's d and 0.7 for a metal's p."}, "notes": ["Our DFT code projects the states on free atoms' orbitals, made orthogonal by Löwdin's method, and our own script averages over energy, so counts and shares are approximate.", "A shell's centre is the mean energy of the middle 80% of its filled states, over all its element's atoms, and its marks are the means around their 10% and 90% points. Its count includes its share of the bonds, so a formally empty shell has one too.", "Energies are from the valence-band top, and states are counted down to −12 eV, or −17 for Ba 5p and S 3p. A shell may have gaps between its marks, so its centre is a mean and needn't be a level. Weight in a distant band can pull a mark far out, and the centre too.", "The shares of the highest filled and the lowest empty state are means over any states that are degenerate with them. Those within 0.3 eV can differ, since a flatter band nearby can outweigh that state.", "The rest of the states lies in shells that aren't named, such as most elements' outer s, or in no orbital, as between the atoms. Most metals' empty p shells aren't projected on, so their neighbours' counts and shares take in part of that weight.", "The empty d shell of Ba is projected on for the shares, and not for the counts.", "The d shell of Ba is wide enough to take in part of the neighbours' states, so its weight in the filled states can be too high.", "These states are calculated without spin–orbit coupling, which would split Ba 5p.", "The remaining notes are on the crystal's structure and ground state.", "Without a U, the gap in r²SCAN+rVV10 of a compound with moments on an open d shell can be several times too narrow.", "r²SCAN+rVV10 can choose the wrong magnetic order, or give one to a crystal that really has none."], "structure": {"cell": {"a": 4.259, "b": 13.432, "c": 12.246}, "sites": [["Ba", "4a", 0, 0, 0], ["Ba", "4c", 0, 0.2517, 0.25], ["Mn", "4c", 0, 0.5333, 0.25], ["S", "4c", 0, 0.9366, 0.25], ["S", "8f", 0, 0.3575, 0.5987]], "relaxed_in": "r²SCAN+rVV10", "starting_structure": "a calculated one from the Open Quantum Materials Database"}, "values": {"filled_shells": {"Ba 5p": {"electrons_per_atom": 6.0, "centre_eV": -12.26, "lower_mark_eV": -13.1, "upper_mark_eV": -11.0}, "Mn 3d": {"electrons_per_atom": 5.4, "centre_eV": -2.37, "lower_mark_eV": -3.4, "upper_mark_eV": -0.5}, "S 3p": {"electrons_per_atom": 5.3, "centre_eV": -1.9, "lower_mark_eV": -3.5, "upper_mark_eV": -0.6}}, "shares_within_0.3_eV_of_the_valence_band_top_percent": {"S 3p": 60, "Mn 3d": 28, "Ba 5d": 8, "the rest": 4}, "shares_within_0.3_eV_of_the_conduction_band_bottom_percent": {"Ba 5d": 60, "Mn 3d": 22, "S 3p": 4, "the rest": 13}, "shares_of_the_highest_filled_state_percent": {"S 3p": 62, "Mn 3d": 28, "Ba 5d": 6, "the rest": 4}, "shares_of_the_lowest_empty_state_percent": {"Ba 5d": 68, "Mn 3d": 18, "S 3p": 2, "the rest": 12}}, "ground_state": {"method": "r²SCAN+rVV10", "program": "our DFT code", "energy_above_hull_meV_per_atom": 92, "magnetic_order": "antiferromagnetic"}, "notes_on_the_results": {"notes": ["The highest energy at which Ba 5p holds most of the states is −11.87 eV, with no empty range between that and the next filled states.", "The remaining notes are on the crystal's structure and ground state.", "The crystal lies 92 meV per atom above another structure of this formula, a measured one (COD 4344297) in space group Pnma."]}, "run_times": {"this_property": ["Our DFT code, r²SCAN+rVV10 single point with density of states, 2 runs (24 atoms, 36 k-points, 315-point k-mesh for the density of states, spin-polarised): 99 s to 1.9 min each on 16 vCPUs (AMD EPYC).", "Of these, the runs added for the analysis of the shells (methods run: r²SCAN+rVV10) used 26 vCPU-minutes.", "Of these, the runs added for the analysis of the band edges (methods run: r²SCAN+rVV10) used 30 vCPU-minutes.", "A calculation may also rest on runs that weren't added for it."]}}